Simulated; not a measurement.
{"material": "Fd-3m Fe₃O₄(100) on Pm-3m Ti₃InN(100)", "family": "joints between two conductors", "design": {"substrate": "Ti3InN", "film": "Fe3O4", "fit": 1}, "method": "Our DFT code. r²SCAN+rVV10 with PAW at 480 eV and a dipole correction, on two stoichiometric slabs that meet at one interface, in vacuum. Each slab is about 12 Å thick. The learned potential PET-MAD, with D3, thins the strained film, relaxes each slab's far face, and searches the placings of a few stored endings. It moves a magnetic metal, and some other magnets, only as a whole, and those thin as a usual metal does. For up to three pairs of endings, DFT then relaxes up to 6 Å on each side of the interface, with the rest of the film rigid, and the same atoms of each slab alone. The values are those of the pair with the highest work of separation less the cost of its two cuts, which is the potential's less what the bare slabs gain in DFT. The crystals were relaxed once beforehand in VASP's r²SCAN+rVV10, and PET-MAD ranked their faces.", "check_against_measurements": {"summary": "The works were compared with published values for 30 pairs. The 6 pairs of solid elements, whose values rest on estimated surface energies, were 0.27 J/m² off (root mean square), but the 24 of a metal on a carbide, nitride or boride, mostly measured as liquid drops and then raised by 28% (the median by which the solid metals' calculated surface energies exceed their liquids' measured surface tensions), were 1.3 J/m² too high on average, and their differences hardly beat predicting none (1.15 against 1.26 J/m²). The work functions of 41 faces, nearly all of elements, were 0.31 eV off, and 0.11 eV too low on average. Works between other compounds, and the distance, are unchecked. About a fifth of the library was added after this comparison: most of its magnets, ordered alloys and semimetals, every crystal of over 24 atoms, and those with Pr, Nd or a noble gas.", "properties": {"work of separation": {"bar": "missed, with an error in a change of 1.18 J/m², against a bar of 0.45 and 1.44 for predicting no change", "least_change_taken_as_resolved": "1.45 J/m²"}, "contact potential": {"bar": "missed, with an error in a change of 0.41 eV, against a bar of 0.30 and 0.82 for predicting no change", "least_change_taken_as_resolved": "0.45 eV"}}}, "no_result": "The electrons did not reach self-consistency.", "run_times": ["structure search with the learned potential PET-MAD and D3 (72 atoms): 200 s on 16 vCPUs (AMD EPYC).", "r²SCAN+rVV10 relaxation of a slab in our DFT code, 2 runs (72 atoms): 9,124 to 10,030 s each on 16 vCPUs (Intel Xeon).", "a step, with no result: 5,808 s on 16 vCPUs (Intel Xeon).", "r²SCAN+rVV10 relaxation of a slab in our DFT code, 6 runs (30 to 72 atoms): 22 to 4,033 s each on 16 vCPUs (AMD EPYC, Intel Xeon).", "r²SCAN+rVV10 single point of a slab in our DFT code, 4 runs (30 to 72 atoms): 26 to 758 s each on 16 vCPUs (AMD EPYC, Intel Xeon)."]}